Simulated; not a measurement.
{"formula": "Cu2Ge3O8", "space_group": "C2/m", "property": "orbital make-up of the electronic states", "method": {"name": "r²SCAN+U (U = 3 eV on Cu), with Löwdin's projections of the states", "program": "our DFT code", "known_error": "In our tests on eleven compounds of Cr to Ni, VASP's U, which acts on other orbitals than our DFT code's, gave the d states 1 to 9 points more of the valence edge, in one made the lowest empty state another band's, and moved the d states' centre up by up to 0.4 eV and the anion's p down by up to 0.6 in the five where those were compared, while another choice of orbitals often changes a share by 10 to 60% of itself."}, "notes": ["Our DFT code projects the states on free atoms' orbitals, made orthogonal by Löwdin's method, and our own script averages over energy, so counts and shares are approximate.", "A shell's centre is the mean energy of the middle 80% of its filled states, over all its element's atoms, and its marks are the means around their 10% and 90% points. Its count includes its share of the bonds, so a formally empty shell has one too.", "What a shell has below the lowest energy that is counted, as in the 2s bands of N, O and F, is left out, so its count can be short.", "Energies are from the valence-band top, and states are counted down to −12 eV, or −17 for Ge 4s. A shell may have gaps between its marks, so its centre is a mean and needn't be a level. Weight in a distant band can pull a mark far out, and the centre too.", "The U lowers the filled states of the shell that it acts on and raises the empty ones, so these figures depend on its size.", "The shares of the highest filled and the lowest empty state are means over any states that are degenerate with them. Those within 0.3 eV can differ, since a flatter band nearby can outweigh that state.", "The rest of the states lies in shells that aren't named, such as most elements' outer s, or in no orbital, as between the atoms. Most metals' empty p shells aren't projected on, so their neighbours' counts and shares take in part of that weight.", "The remaining notes are on the crystal's structure and ground state.", "In our tests on ten oxides and oxychlorides of divalent Cu, the gap in r²SCAN with a U missed measured ones by 0.4 eV on average, and was from 1.0 too narrow to 0.4 too wide.", "r²SCAN+U can choose the wrong magnetic order, or give one to a crystal that really has none."], "caution": "The crystal's structure or ground state is in some doubt; see the notes after the results.", "values": {"filled_shells": {"Cu 3d": {"electrons_per_atom": 9.2, "centre_eV": -3.18, "lower_mark_eV": -5.4, "upper_mark_eV": -1.2}, "Ge 4s": {"electrons_per_atom": 0.6, "centre_eV": -7.84, "lower_mark_eV": -8.8, "upper_mark_eV": -5.0}, "Ge 4p": {"electrons_per_atom": 0.9, "centre_eV": -4.79, "lower_mark_eV": -6.4, "upper_mark_eV": -2.5}, "O 2p": {"electrons_per_atom": 5.0, "centre_eV": -3.12, "lower_mark_eV": -6.7, "upper_mark_eV": -0.7}}, "shares_within_0.3_eV_of_the_valence_band_top_percent": {"O 2p": 73, "Cu 3d": 24, "the rest": 2}, "shares_within_0.3_eV_of_the_conduction_band_bottom_percent": {"Cu 3d": 70, "O 2p": 26, "Ge 4p": 1, "the rest": 4}, "shares_of_the_highest_filled_state_percent": {"O 2p": 66, "Cu 3d": 32, "the rest": 3}, "shares_of_the_lowest_empty_state_percent": {"Cu 3d": 74, "O 2p": 20, "Ge 4p": 1, "the rest": 5}}, "structure": {"cell": {"a": 9.779, "b": 5.633, "c": 4.951, "beta": 101.01}, "sites": [["Cu", "4i", 0.281, 0, 0.9304], ["Ge", "2a", 0, 0, 0], ["Ge", "4h", 0, 0.2615, 0.5], ["O", "4i", 0.0964, 0, 0.3628], ["O", "4i", 0.3951, 0, 0.6077], ["O", "8j", 0.1164, 0.227, 0.8669]], "relaxed_in": "r²SCAN+U (U = 3 eV on Cu)", "starting_structure": "a calculated one from the Alexandria database"}, "ground_state": {"method": "r²SCAN+U", "program": "our DFT code", "energy_above_hull_meV_per_atom": 61, "magnetic_order": "antiferromagnetic"}, "notes_on_the_results": {"notes": ["The remaining notes are on the crystal's structure and ground state.", "The electrons with a U may settle in several states, and this is the lowest that a search found in this cell."]}, "run_times": {"this_property": ["Our DFT code, r²SCAN+U single point with density of states (26 atoms, 75 k-points, 720-point k-mesh for the density of states, spin-polarised): 2.1 min on 16 vCPUs (AMD EPYC)."]}}